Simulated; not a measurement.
{"formula": "ZrMo2O8", "space_group": "P-31c", "property": "spin–orbit splittings at the band edges", "method": {"name": "r²SCAN with spin–orbit coupling", "program": "dft", "known_error": "In our tests on 11 semiconductors with no atom heavier than tellurium, r²SCAN's split-off energies were typically 5% under the measured ones (in Carrier and Wei, arXiv:cond-mat/0403409), while its gaps are usually too narrow, and its spin splittings have had only one test against measurement (Sakano et al., arXiv:1205.3005)."}, "notes": ["The bands, and so the gap, were made self-consistent with spin–orbit coupling, with no atom moved.", "The crystal has an inversion, which with time reversal keeps every level twofold, so no band's spins are split.", "Coordinates of k are in the reciprocal axes of the conventional cell.", "The remaining notes are on the crystal's structure and ground state.", "A real form can lie above another if it is made at high pressure or temperature. DFT can also misrank two forms, as r²SCAN puts rutile above anatase, and hcp Co above bcc.", "In a wide-gap oxide of Ti, V, Nb, Ta, Mo or W, the gap in r²SCAN+rVV10 is typically 0 to 15% below the measured edge of absorption, by our tests."], "caution": "The crystal's structure or ground state is in some doubt; see the notes after the results.", "structure": {"cell": {"a": 10.121, "c": 11.394}, "sites": [["Zr", "2b", 0, 0, 0], ["Zr", "4f", "1/3", "2/3", 0.03], ["Mo", "12i", 0.0168, 0.343, 0.6534], ["O", "12i", 0.0049, 0.1699, 0.1054], ["O", "12i", 0.052, 0.3647, 0.8007], ["O", "12i", 0.1623, 0.4956, 0.1314], ["O", "12i", 0.1611, 0.5001, 0.5723]], "relaxed_in": "r²SCAN+rVV10", "starting_structure": "a calculated one from the Materials Project"}, "values": {"r²SCAN_gap_without_the_coupling_eV": 3.5, "r²SCAN_gap_with_the_coupling_eV": 3.46, "valence_top_at": "near k = (0.65, −0.29, 0.1)", "conduction_bottom_at": "Γ", "valence_spin_splitting_meV": 0, "valence_spin_splitting_coefficient_α_eV_Å": 0, "conduction_spin_splitting_meV": 0, "conduction_spin_splitting_coefficient_α_eV_Å": 0}, "ground_state": {"method": "r²SCAN+rVV10", "program": "dft", "energy_above_hull_meV_per_atom": 29, "magnetic_order": "none"}, "notes_on_the_results": {"notes": ["Without the coupling, neither edge is a threefold level that lies clear of the other bands, so no split-off energy is given.", "The remaining notes are on the crystal's structure and ground state.", "The crystal lies 29 meV per atom above another structure of this formula, a measured one (COD 1540280) in space group C2/c."]}, "run_times": {"this_property": ["r²SCAN single point (66 atoms, 12 k-points): 19 s on 4 vCPUs (AMD EPYC 9R45).", "r²SCAN single point (66 atoms, 4×4×4 k-mesh): 3 s on one H100 GPU.", "r²SCAN single point with band energies, 2 runs (66 atoms, 12 k-points): 38 s (bands at 10 k-points) and 53 s (bands at 13 k-points) on 4 vCPUs (Intel Xeon 6975P-C).", "r²SCAN+SOC single point with band energies (66 atoms, 12 k-points, with a search for the band edges over many further k-points): 66 s on 16 vCPUs (AMD EPYC).", "Together these used 25 vCPU-minutes and 3 s of an H100."]}}